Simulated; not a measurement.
{"formula": "KWO(P2O7)", "space_group": "P2_1/c", "property": "magnetic ground state among collinear orders", "method": {"name": "r²SCAN+U (U = 3 eV on W)", "program": "dft", "known_error": "On oxides and halides with a U in our tests, it told rightly whether a magnet has a net moment or is an antiferromagnet in 158 of 184, missed measured ordered moments by 0.3 μB on average, and gave an order to 10 of 11 that really have none. Its competing phases and elements may have used any of our builds. Put on one zero, their energies agreed within 0.13 meV per atom in nine of ten, but about one magnetic run in fifty ended in another state."}, "notes": ["The moments are spins alone, and a site's is that within a sphere whose radius is about 0.4 of its atom's shortest bond. That holds only a third to three quarters of a 4d or 5d ion's spin.", "A label such as O8 counts that element's sites, in the structure's order.", "The values with spin–orbit coupling rest on a further run, with no atom moved and the spins started along c. All the others leave it out.", "The gap in r²SCAN+U may be too narrow, but a U on Mo or W can also open a gap in a crystal that is really a metal.", "The magnetic orders were compared without spin–orbit coupling, which is strong on W, and can change which is lowest.", "A U can give moments to a compound with one d electron that really has none, as it does the metal SrVO₃, and VO₂, whose ions really pair."], "caution": "Some of these results are doubtful; see the notes after them.", "structure": {"cell": {"a": 5.063, "b": 11.814, "c": 12.566, "beta": 112.68}, "sites": [["K", "4e", 0.1765, 0.1299, 0.4491], ["W", "4e", 0.4068, 0.1179, 0.1676], ["P", "4e", 0.1126, 0.0655, 0.867], ["P", "4e", 0.1155, 0.6942, 0.849], ["O", "4e", 0.0435, 0.2107, 0.118], ["O", "4e", 0.0691, 0.1758, 0.7877], ["O", "4e", 0.1416, 0.5881, 0.9147], ["O", "4e", 0.1854, 0.5298, 0.6427], ["O", "4e", 0.2445, 0.5261, 0.3186], ["O", "4e", 0.2994, 0.1073, 0.985], ["O", "4e", 0.4074, 0.7374, 0.8549], ["O", "4e", 0.497, 0.1285, 0.3127]], "relaxed_in": "r²SCAN+U (U = 3 eV on W)", "starting_structure": "a measured one from the Crystallography Open Database"}, "values": {"magnetic_order": "ferromagnetic", "kind_of_order_is_decided_in_this_method": false, "net_moment_μB_per_formula_unit": 1.0, "magnetisation_T": 0.067, "site_moments_μB": {"W": 0.35, "O8": -0.07}, "with_spin_orbit": {"sizes_of_spin_moments_μB": {"W": 0.34}, "net_spin_moment_μB_per_formula_unit": 0.98}, "without_it_on_the_same_k_points": {"sizes_of_spin_moments_μB": {"W": 0.34}, "net_spin_moment_μB_per_formula_unit": 1.0}, "list_of_orders": [{"order": "spins opposed in all of the W–W pairs at 5.06 Å, all at 5.39 Å and none at 6.21 Å", "energy_meV_per_magnetic_atom": -0.1}, {"order": "spins opposed in all of the W–W pairs at 5.06 Å, all at 5.39 Å and half at 6.21 Å", "energy_meV_per_magnetic_atom": -0.1}, {"order": "spins opposed in all of the W–W pairs at 5.06 Å, none at 5.39 Å and none at 6.21 Å", "energy_meV_per_magnetic_atom": -0.1}, {"order": "spins opposed in all of the W–W pairs at 5.06 Å, all at 5.39 Å and all at 6.21 Å", "energy_meV_per_magnetic_atom": -0.1}, {"order": "parallel spins", "energy_meV_per_magnetic_atom": 0}]}, "ground_state": {"method": "r²SCAN+U", "program": "dft", "energy_above_hull_meV_per_atom": 0}, "notes_on_the_results": {"notes": ["By their coarse meshes of k-points, the list's energies can be several meV off.", "The lowest orders that were compared lie within 1 meV per magnetic atom of each other, so in this method the crystal would order only below about 10 K, if at all, unless other pairs of spins couple more strongly.", "The magnetic order is undecided, since the lowest states are too close to rank with confidence. One of them has opposed spins and no net moment, and the values are for another.", "This is the lowest state found from 15 collinear starts. The list's distances and energies, per W, are from rougher runs with fewer k-points, on the structure relaxed from parallel spins. The differences below zero are too small for those runs to tell, and the lowest had no final run. The gap depends on the order: in r²SCAN+U and on the same k-points, another state, with opposed spins and no net moment, has a gap that is 0.05 eV wider. In the rougher runs, an opposed order at −0.1 meV per W has a gap in r²SCAN+U that is 0.30 eV wider than parallel spins'. The list leaves out further states, from −0.1 up.", "The electrons with a U may settle in several states, and this is the lowest that a search found in this cell."]}}